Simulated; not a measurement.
{"formula": "RbMgFe2Cl8", "space_group": "C2/m", "property": "band gap", "method": {"name": "HSE06, without phonons or spin–orbit coupling", "program": "The DFT code, with its own PAW data", "known_error": "In our tests on 44 magnetic insulators of 3d metals, HSE06 missed the measured gap, mostly an edge of absorption, by 0.7 eV on average, and was usually too wide."}, "notes": ["HSE06 can hold up moments and open a false gap in a compound that is really a metal, as many with one d electron or a mixed valence are.", "The remaining notes are on the crystal's structure and ground state.", "r²SCAN+U+rVV10 can choose the wrong magnetic order, or give one to a crystal that really has none."], "caution": "The crystal's structure or ground state is in some doubt; see the notes after the results.", "values": {"band_gap_eV": 0.36, "gap_type": null, "least_direct_gap_eV": null, "sizes_of_the_largest_moments_within_atomic_spheres_μB": {"Fe": 4.07, "Cl": 0.2}}, "structure": {"cell": {"a": 10.198, "b": 7.052, "c": 9.12, "beta": 100.13}, "sites": [["Rb", "2a", 0, 0, 0], ["Mg", "2c", 0, 0, 0.5], ["Fe", "4i", 0.3942, 0, 0.7112], ["Cl", "4i", 0.2415, 0, 0.4984], ["Cl", "4i", 0.319, 0, 0.9251], ["Cl", "8j", 0.0329, 0.2466, 0.7024]], "relaxed_in": "r²SCAN+U+rVV10 (U = 2.5 eV on Fe)", "starting_structure": "a calculated one from the Alexandria database"}, "ground_state": {"method": "r²SCAN+U+rVV10", "program": "dft", "energy_above_hull_meV_per_atom": 85, "band_gap_eV": 0.0, "magnetic_order": "ferromagnetic", "kind_of_order_is_decided_in_this_method": false}, "notes_on_the_results": {"notes": ["By itself the majority spin has a gap of 5.19 eV, and the minority spin one of 0.36.", "The band edges were sought over the whole zone, but the least direct gap wasn't.", "HSE06's state is the lowest that the DFT code found in a search among other orbitals, spin states and valences, in the ground state's cell and magnetic order.", "It lies 2.9 meV per atom below the state that HSE06 reaches without a search, which has no gap.", "Atoms of Fe whose moments are alike in size in r²SCAN+U+rVV10, at about 3.71 μB, have from 3.54 to 4.07 μB in it.", "Its electrons have less symmetry than the structure, which wasn't relaxed in that state.", "A distortion would probably widen the gap.", "The search can miss a lower state, and doesn't try orders of the charges or orbitals that need a larger cell.", "The gap is from a k-mesh of 48 points, and changes by under 1% on one of 144.", "The remaining notes are on the crystal's structure and ground state.", "The magnetic order is undecided, since the lowest states are too close to rank with confidence.", "The ground state's Fermi level lies about 0.1 eV above a gap of about 1.2 eV, with 1 electron between them for every 12 atoms, and about 0.1 eV below a gap of about 1.5 eV, with 1 hole between them for every 12 atoms.", "The crystal comes out as a metal with its U, which suits insulators: a U favours moments, and an order of charges or orbitals that would open a gap can be missed."]}, "run_times": {"this_property": ["HSE06 single point (12 atoms, 48 k-points, spin-polarised): 74 s on 16 vCPUs (Intel Xeon).", "HSE06 search for a lower state of the electrons (12 atoms, 48 k-points, spin-polarised): 16 min on 16 vCPUs (Intel Xeon).", "HSE06 single point with a search for the band edges (12 atoms, 48 k-points, spin-polarised): 69 s on 16 vCPUs (Intel Xeon).", "HSE06 single point with a search for the band edges, on a denser k-mesh (12 atoms, 144 k-points, spin-polarised): 2.8 min on 16 vCPUs (Intel Xeon).", "Together these used 5.6 vCPU-hours."]}}